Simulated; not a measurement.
{"material": "amorphous Ge₂₆Si₇Te₆₇", "nominal_atomic_percent": {"Ge": 26.0, "Si": 7.0, "Te": 67.0}, "how_its_cells_were_made": "A learned potential (a NEP) cooled 6 melts of about 100 atoms (starting temperature 1200 K) at 0.7 K/ps, under 0.3 GPa, and another, PET-MAD, annealed them. VASP, in r²SCAN+rVV10 without spin, then relaxed each glass's atoms and volume at 0 K. The melts were cooled under a load, which was chosen to bring six trial glasses near their measured densities. So fast a quench leaves more disorder than a real glass has, and the composition may really crystallise or unmix.", "cell": "Number 6 of 6. One cell's values scatter about the glass's.", "atoms_in_the_cell": {"Ge": 26, "Si": 7, "Te": 67}, "structure": {"method": "A learned potential's quench, last relaxed in r²SCAN+rVV10 by our DFT code.", "cubic_cell_side_angstrom": 15.06, "positions_angstrom": {"Ge": [[5.67, 6.19, 6.61], [3.21, 7.59, 6.46], [0.17, 2.18, 5.66], [7.86, 13.05, 10.76], [8.25, 11.67, 6.25], [12.95, 6.58, 1.89], [13.04, 10.25, 14.93], [13.1, 2.87, 8.58], [5.09, 7.99, 9.75], [13.91, 1.22, 0.88], [11.87, 6.58, 9.31], [1.83, 9.89, 10.53], [10.47, 9.16, 3.78], [14.01, 5.91, 5.96], [8.47, 5.35, 14.66], [5.48, 4.25, 9.78], [10.23, 9.1, 7.21], [5.35, 0.37, 0.74], [7.26, 12.45, 14.92], [14.6, 9.51, 9.61], [1.7, 13.84, 5.29], [10.87, 2.86, 0.87], [12.23, 4.84, 0.24], [7.2, 13.81, 3.59], [6.36, 0.02, 7.23], [4.65, 14.78, 13.56]], "Si": [[1.36, 6.82, 3.49], [5.62, 0.33, 11.43], [14.47, 12.77, 10.38], [9.81, 10.54, 1.88], [2.33, 2.16, 0.37], [5.04, 7.12, 3.37], [12.96, 9.6, 11.36]], "Te": [[9.03, 11.35, 8.84], [7.13, 5.98, 4.28], [1.41, 4.41, 14.79], [1.72, 11.56, 4.01], [8.21, 9.15, 5.28], [5.41, 9.12, 12.06], [9.33, 2.58, 5.06], [12.7, 3.25, 6.03], [10.61, 6.42, 7.07], [3.34, 5.41, 4.19], [14.3, 14.67, 5.39], [4.75, 12.23, 14.16], [7.72, 7.77, 0.2], [9.49, 2.21, 7.8], [11.97, 0.54, 9.09], [8.67, 11.62, 12.87], [4.24, 2.46, 11.24], [14.34, 12.18, 2.85], [10.68, 6.6, 3.19], [12.07, 1.57, 2.74], [2.41, 13.7, 7.8], [3.57, 9.79, 8.5], [3.56, 0.41, 4.27], [11.13, 1.6, 13.62], [12.12, 10.12, 5.52], [10.77, 8.59, 10.62], [10.33, 9.14, 14.9], [8.1, 0.61, 11.38], [0.72, 2.54, 8.42], [0.6, 8.26, 5.4], [4.64, 2.8, 1.17], [14.46, 7.04, 8.89], [10.91, 12.76, 2.0], [3.61, 1.12, 7.56], [7.57, 5.31, 10.94], [2.16, 0.47, 13.52], [1.02, 1.1, 2.27], [8.58, 3.68, 1.67], [4.06, 13.61, 2.12], [14.61, 5.01, 3.28], [4.63, 7.13, 0.91], [10.75, 5.76, 13.42], [7.3, 7.4, 8.48], [4.51, 9.22, 4.64], [13.97, 9.05, 2.11], [11.83, 4.24, 10.42], [9.16, 14.53, 7.72], [3.49, 5.94, 9.84], [7.91, 14.91, 0.72], [15.0, 12.22, 0.12], [12.42, 12.03, 11.72], [14.43, 0.19, 10.53], [5.86, 12.68, 5.97], [1.87, 8.14, 1.4], [1.35, 4.83, 6.92], [1.63, 12.32, 11.49], [6.84, 1.36, 4.68], [14.11, 8.45, 13.27], [13.98, 3.23, 14.02], [7.28, 10.87, 2.02], [5.94, 3.62, 7.33], [9.81, 13.43, 4.8], [6.86, 3.88, 13.28], [12.94, 14.46, 14.35], [14.37, 11.62, 8.09], [5.32, 13.29, 10.04], [2.77, 8.61, 12.61]]}}, "density": {"method": "The volume that VASP's r²SCAN+rVV10 gave after the learned potential's quench.", "known_error": "It was about 4% under the measured density in 32 chalcogenide glasses and films.", "g_per_cm3": 5.17}, "thermal_conductivity": {"method": "Calculated by the harmonic theory of Allen and Feldman, in r²SCAN+rVV10 without spin, by our plane-wave PAW DFT code. That relaxed the cell's atoms again at its volume, to 0.003 eV/Å, and found its force constants by perturbation theory, at 300 eV and Γ. They were interpolated to 4×4×4 wavevectors. The long-ranged forces of the Born charges are left out in this cell, where the filled and empty levels at that k-point, which may be a defect's, lie within 0.5 eV, and the levels there are smeared by 0.05 eV. A mode's diffusivity sums its couplings to the others by the heat flux, and we gave that sum's delta function a Gaussian's standard deviation of 0.29 meV, which is four spacings of the lower half of the modes. The modes have Bose–Einstein statistics, and the structure is frozen at every temperature. Anharmonicity, the long free paths of sound waves, any electrons' heat and a film's interfaces are left out.", "known_error": "It usually reads low, and it failed its check on changes. For about 35 chalcogenide glasses and films at room temperature, it gave a median of about 0.75 of the measured value, and 0.6 to 1.15 for eight in ten. Most bulk selenides read about 0.7, as did Ge₂Sb₂Te₅, the best-measured film, while one laboratory's films and two Te-rich glasses mostly read high. It followed the changes among bulk Ge–Ga–Se glasses, but among like tellurides it did worse than assuming none. Other temperatures are unchecked, and many such glasses soften or crystallise below 600 K.", "cautions": ["Some of these results are doubtful; see the notes after them."], "at_300_k_w_per_m_k": 0.13, "along_x_y_and_z_at_300_k_w_per_m_k": [0.142, 0.122, 0.126], "by_temperature_w_per_m_k": {"100 K": 0.124, "150 K": 0.127, "200 K": 0.129, "250 K": 0.13, "300 K": 0.13, "400 K": 0.13, "500 K": 0.131, "600 K": 0.131}, "notes_on_the_results": {"cautions": ["In this cell, some interpolated modes away from Γ are imaginary, and are left out."]}}, "run_times": ["r²SCAN+rVV10 relaxation, perturbation theory and Allen–Feldman sums in our DFT code (100 atoms): 2,737 s on 16 vCPUs (AMD EPYC)."]}